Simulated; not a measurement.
{"formula": "InCrTe4", "space_group": "C2/m", "property": "plasma frequency and Fermi velocity", "method": {"name": "r²SCAN+rVV10", "program": "The DFT code and BoltzTraP2 26.3.1", "known_error": "In our tests on 28 metals, its plasma frequencies missed the measured ones by 13% in the median and were mostly too high, most of all in the magnets Fe and FeSn, at 1.7 and 2.6 times the measured."}, "notes": ["BoltzTraP2 interpolated the bands from 9746 irreducible k-points. The sums over the Fermi surface are at 300 K, without spin–orbit coupling. The plasma frequency is Drude's, unscreened. All electrons are taken to have one mean free path λ, which isn't calculated. Correlations that make electrons heavier are left out.", "These are the figures of the magnetic order that is given, and can change much with that order.", "The remaining notes are on the crystal's structure and ground state.", "r²SCAN+rVV10 can give a metal moments that are too large, or that the real one lacks, and can choose the wrong order."], "structure": {"cell": {"a": 13.334, "b": 4.082, "c": 7.328, "beta": 122.26}, "sites": [["In", "2a", 0, 0, 0], ["Cr", "2d", 0, 0.5, 0.5], ["Te", "4i", 0.1299, 0, 0.7785], ["Te", "4i", 0.3576, 0, 0.6668]], "relaxed_in": "r²SCAN+rVV10", "starting_structure": "a calculated one from the Alexandria database"}, "values": {"plasma_frequency_eV": 2.75, "rms_fermi_velocity_1e5_m_per_s": 3.91, "resistivity_times_mean_free_path_1e-16_ohm_m2": 27.5, "lowest_plasma_frequency_eV": 2.54, "highest_plasma_frequency_eV": 2.88, "resistivity_times_mean_free_path_along_best_axis_1e-16_ohm_m2": 24.9, "resistivity_times_mean_free_path_along_worst_axis_1e-16_ohm_m2": 32.0}, "ground_state": {"method": "r²SCAN+rVV10", "program": "dft", "energy_above_hull_meV_per_atom": 98, "magnetic_order": "antiferromagnetic"}, "notes_on_the_results": {"notes": ["The plasma frequency is 2.88 eV along b, 2.82 at 14° from the normal to the bc plane and 2.54 at 14° from c, with a root mean square of 2.75. On their own k-mesh, these sums have 0.53 states per eV and atom at the Fermi level.", "The resistivity times λ is 24.9 × 10⁻¹⁶ Ω m² along b, 26.4 at 24° from [101] and 32.0 at 13° from [10−1], with a harmonic mean of 27.5."]}, "run_times": {"this_property": ["r²SCAN+rVV10 single point with band energies, 29 runs (12 atoms, 270 k-points, spin-polarised): from 31 s (bands at 72 k-points) to 2.9 min (bands at 320 k-points) on 16 vCPUs, summing to 44 min.", "BoltzTraP2, band interpolation and Boltzmann transport, 4 runs (12 atoms): from 3 s (14 bands, 72 irreducible k-points) to 10 s (18 bands, 1,241 irreducible k-points) on 4 vCPUs (AMD EPYC), summing to 22 s.", "BoltzTraP2, band interpolation and Boltzmann transport, 2 runs (12 atoms, 18 bands): 38 s (3,485 irreducible k-points) and 4.4 min (9,746 irreducible k-points) on 32 vCPUs (Intel Xeon).", "Together these used 15 vCPU-hours."]}}